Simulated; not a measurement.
{"formula": "(O2)PtF6", "space_group": "R-3", "property": "relaxed structure and formation energy", "method": {"name": "r²SCAN+rVV10", "program": "our DFT code", "known_error": "On crystals of molecules or chains in our tests, it missed measured formation enthalpies by 0.07 eV per atom and volumes by 3% on average; but in 131 F-rich crystals, r²SCAN+rVV10, mostly without a U, made every volume smaller than the measured one, by 6% on average. Its competing phases and elements may have used any of our builds. Put on one zero, their energies agreed within 0.13 meV per atom in nine of ten, but about one magnetic run in fifty ended in another state."}, "notes": ["A learned potential took the relaxation's first steps, and DFT finished it. No distortion of lower symmetry was looked for, except any that an order of spins or orbitals brings, so the crystal may be unstable against one.", "The values with spin–orbit coupling rest on a further run, with no atom moved and the spins started along c. All the others leave it out. In our tests on six compounds, our DFT code and VASP differed by 0.01 eV per atom on average in the coupling's effect on the formation energy.", "The hull is built from a list of measured and predicted phases of these elements, in the same method. Most of those were relaxed by a learned potential and then loosely by DFT, which in a few left the potential's cell as it was.", "In our tests the cohesive energies of 22 transition metals missed by 0.4 eV per atom on average, and a compound carries its elements' errors in proportion.", "The cohesive energy is relative to free atoms, and not to free molecules.", "A label such as Pt1 counts that element's sites, in the structure's order.", "The formation energy is relative to fcc Pt, O₂ molecules and F₂ molecules.", "The magnetic orders were compared without spin–orbit coupling, which is strong on Pt, and can change which is lowest.", "r²SCAN+rVV10 can give a metal moments that are too large, or that the real one lacks, and can choose the wrong order."], "caution": "Some of these results are doubtful; see the notes after them.", "values": {"formation_energy_eV_per_atom": -1.03, "energy_above_hull_meV_per_atom": 0, "cohesive_energy_eV_per_atom": 2.93, "band_gap_eV": 0.0, "states_at_fermi_level_per_eV_per_atom": 0.41, "unenhanced_sommerfeld_coefficient_mJ_per_K2_per_mol_of_atoms": 0.98, "density_g_per_cm3": 4.71, "volume_Å3_per_atom": 13.36, "magnetic_order": "ferrimagnetic", "kind_of_order_is_decided_in_this_method": false, "net_moment_μB_per_formula_unit": 0.0, "formation_energy_with_spin_orbit_eV_per_atom": -1.06, "band_gap_with_spin_orbit_eV": 0.0, "dimensions_of_bonding": 0, "is_polar": false, "nearest_neighbours_Å": {"O–O": 1.15, "Pt–F": 1.86}, "neighbours": {"Pt1 and Pt2": "6 F at 1.86 to 1.90 Å [PtF₆ octahedron]", "O1 and O2": "1 O at 1.15 to 1.16 Å", "F1, F2, F3 and F4": "1 Pt at 1.86 to 1.90 Å"}, "lowest_mixture_of_other_formulas": [{"formula": "PtF6", "space_group": "Pnma", "share_of_atoms": 0.778, "formation_energy_eV_per_atom": -1.25, "structure_is_from": "the Materials Project"}, {"formula": "O2", "space_group": "C2/m", "share_of_atoms": 0.222, "formation_energy_eV_per_atom": -0.068, "structure_is_from": "the Materials Project"}], "energy_above_that_mixture_meV_per_atom": -43}, "measured": ["Measured on PtO2F6 (Ia-3): volume 14.02 Å³/atom (diffraction)."], "structure": {"cell": {"a": 14.583, "c": 7.833}, "sites": [["Pt", "3a", 0, 0, 0], ["Pt", "9e", 0.5, 0, 0], ["O", "6c", 0, 0, 0.4259], ["O", "18f", 0.0263, 0.4927, 0.4534], ["F", "18f", 0.0246, 0.2915, 0.292], ["F", "18f", 0.0333, 0.9159, 0.8606], ["F", "18f", 0.0728, 0.5773, 0.8019], ["F", "18f", 0.087, 0.8746, 0.4651]], "relaxed_in": "r²SCAN+rVV10", "before_relaxation": {"source": "a calculated one from the Materials Project", "space_group": "Ia-3", "cell": {"a": 10.089}, "sites": [["Pt", "8a", 0, 0, 0], ["O", "16c", 0.2162, 0.2162, 0.2162], ["F", "48e", 0.0581, 0.0964, 0.6492]]}}, "notes_on_the_results": {"notes": ["The states at the Fermi level are averaged over about 0.1 eV. Its bands overlap so little that this average may be what gives it most of them, so they and the Sommerfeld coefficient are only rough.", "The crystal's relaxation moved far from the starting structure.", "The crystal's relaxation began in space group Ia-3 with 36 atoms in the primitive cell, and didn't keep that symmetry.", "The strongest bonds, judged by their lengths, form separate PtF₆ and O₂ groups, and the shortest contact between those is O–F at 2.38 Å.", "Another structure of this formula, one from the Materials Project in space group Ibca, lies 10 meV per atom above the crystal.", "The magnetic order is undecided, since the states that were compared may fill their orbitals differently.", "The starting structure's symmetry leaves electrons in a partly filled degenerate level, so strains that split it were tried too, and led to this state.", "Any gap is under 0.05 eV, as the valence and conduction bands touch or nearly do. The crystal's O₂ or O₃ groups have unpaired electrons, which r²SCAN+rVV10 spreads into a band. The superoxides of K, Rb and Cs are really insulators (Kováčik et al., 2012, arXiv:1206.1423), and this crystal may well be one too.", "Its states at the Fermi level have no value with spin–orbit coupling, since the ground state and the further runs with it and without it don't all have the same net moment, which may or may not be the coupling's doing."]}, "run_times": {"relaxation_and_ground_state": ["The learned potential PET-MAD, first guess at the structure, which DFT may not use (36 atoms): 17 s on 4 vCPUs (Intel Xeon).", "Our DFT code, r²SCAN+rVV10 single point, 19 runs (spin-polarised): from 6 s (36 atoms, 32 k-points, light settings) to 66 s (72 atoms, 16 k-points, light settings) on 16 vCPUs, summing to 8.0 min.", "Our DFT code, r²SCAN+rVV10 single point (36 atoms, 32 k-points, light settings): 15 s on 4 vCPUs (AMD EPYC).", "Our DFT code, r²SCAN+rVV10 relaxation, 18 runs: from 21 s (36 atoms, 5×5×5 k-mesh, 8 steps) to 10 min (72 atoms, 48 k-points, spin-polarised, 20 steps) on 16 vCPUs, summing to 50 min.", "Our DFT code, r²SCAN+rVV10 single point with band energies, 2 runs (36 atoms, 224 k-points, spin-polarised): 35 s (bands at 4 k-points) and 1.8 min (bands at 107 k-points) on 16 vCPUs.", "Our DFT code, r²SCAN+rVV10 single point with density of states (36 atoms, 54 k-points, 432-point k-mesh for the density of states, spin-polarised): 96 s on 16 vCPUs (AMD EPYC).", "Our DFT code, r²SCAN+rVV10+SOC single point with density of states (36 atoms, 54 k-points, 432-point k-mesh for the density of states): 2.7 min on 16 vCPUs (Intel Xeon).", "Together these used 17 vCPU-hours."]}}